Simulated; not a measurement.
{"formula": "Ba7Sr6", "space_group": "Cm", "property": "Bader charges", "method": {"name": "r²SCAN, with Bader's analysis of the density", "program": "our DFT code", "known_error": "In our tests on over 100 crystals, our DFT code's and VASP's mean charges of an element differed by 0.01 e in the median, and by about 0.3 e at most, in perchlorates, where our DFT code's match a calculation with all the electrons."}, "notes": ["Sites are numbered by element in the order of the structure's list, and are given only where an element's atoms differ by 0.05 e or more.", "A Bader charge is not an oxidation state: in a salt it's usually smaller, and in an alloy it also counts how the atoms share the space.", "Our own script averages the atoms' charges, and gives any maximum of the density on a bond between two like atoms of a non-metal or metalloid to those atoms."], "caution": "Some of these results are doubtful; see the notes after them.", "structure": {"cell": {"a": 13.976, "b": 8.191, "c": 15.051, "beta": 106.66}, "sites": [["Ba", "2a", 0, 0, 0], ["Ba", "2a", 0.0512, 0, 0.7472], ["Ba", "2a", 0.1687, 0, 0.515], ["Ba", "4b", 0.2454, 0.253, 0.9719], ["Ba", "4b", 0.4126, 0.2479, 0.5085], ["Sr", "2a", 0.2525, 0, 0.2459], ["Sr", "2a", 0.4317, 0, 0.8013], ["Sr", "2a", 0.5384, 0, 0.1054], ["Sr", "2a", 0.6232, 0, 0.3833], ["Sr", "2a", 0.7146, 0, 0.6858], ["Sr", "2a", 0.9093, 0, 0.2466]], "relaxed_in": "r²SCAN", "starting_structure": "a calculated one from the Alexandria database"}, "values": {"mean_charges_e": null}, "ground_state": {"method": "r²SCAN", "program": "our DFT code", "energy_above_hull_meV_per_atom": 92, "magnetic_order": "ferrimagnetic", "kind_of_order_is_decided_in_this_method": false}, "notes_on_the_results": {"notes": ["A run for this analysis departs from the ground state's: a moment differs by 0.48 μB. So one of the two isn't converged, or they are in different states. For that reason its figures, which follow, don't count as the crystal's values.", "Bader charges, in e, as each element's mean: Ba −0.14 and Sr +0.16.", "Where an element's atoms differ, their charges by site are: Ba1 −0.51, Ba2 +0.05, Ba3 −0.19, Ba4 +0.01, Ba5 −0.16, Sr1 +0.35, Sr2 +0.37, Sr3 −0.25, Sr4 −0.23, Sr5 +0.33 and Sr6 +0.38.", "The atoms' regions have mean volumes, in Å³, of: Ba 64.9 and Sr 61.9.", "The remaining notes are on the crystal's structure and ground state.", "The crystal's relaxation began in space group R-3m with 13 atoms in the primitive cell, and didn't keep that symmetry.", "The magnetic order is undecided, since the lowest states are too close to rank with confidence. DFT often gives a metal weak moments that the real one lacks, so this one's may not be real."]}, "run_times": {"this_property": ["Our DFT code, r²SCAN single point with Bader charges (13 atoms, 108 k-points, spin-polarised): 80 min on 16 vCPUs (Intel Xeon)."]}}